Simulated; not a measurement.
{"formula": "SrIr2O6", "space_group": "P-31m", "property": "relaxed structure and formation energy", "method": {"name": "r²SCAN", "program": "our DFT code", "known_error": "On oxides and halides in our tests, it missed measured formation enthalpies by 0.07 eV per atom and volumes by 1% on average. Its competing phases and elements may have used any of our builds. Put on one zero, their energies agreed within 0.13 meV per atom in nine of ten, but about one magnetic run in fifty ended in another state."}, "notes": ["A learned potential took the relaxation's first steps, and DFT finished it. No distortion of lower symmetry was looked for, except any that an order of spins or orbitals brings, so the crystal may be unstable against one.", "The values with spin–orbit coupling rest on a further run, with no atom moved and the spins started along c. All the others leave it out. In our tests on six compounds, our DFT code and VASP differed by 0.01 eV per atom on average in the coupling's effect on the formation energy.", "The hull is built from a list of measured and predicted phases of these elements, in the same method. Most of those were relaxed by a learned potential and then loosely by DFT, which in a few left the potential's cell as it was.", "In our tests the cohesive energies of 22 transition metals missed by 0.4 eV per atom on average, and a compound carries its elements' errors in proportion.", "The formation energy is relative to fcc Sr (ferromagnetic in r²SCAN, unlike the real metal; the moments lower that metal by about 8 meV per Sr atom), fcc Ir and O₂ molecules.", "Our list of phases has no other structure of this formula, so none was compared.", "Its gap is called direct or indirect in the zone of the magnetic cell, which is twice as large as the crystal's primitive cell and folds its bands.", "Its two gaps alone don't show whether spin–orbit coupling has inverted the bands.", "With spin–orbit coupling a gap in r²SCAN is usually too narrow, unless the bands are inverted, so it needn't be nearer the real one than the gap without.", "The magnetic orders were compared without spin–orbit coupling, which is strong on Ir, and can change which is lowest.", "r²SCAN can choose the wrong magnetic order, or give one to a crystal that really has none."], "caution": "Some of these results are doubtful; see the notes after them.", "structure": {"cell": {"a": 5.247, "c": 5.304}, "sites": [["Sr", "1a", 0, 0, 0], ["Ir", "2d", "1/3", "2/3", 0.5], ["O", "6k", 0.3707, 0, 0.3025]], "relaxed_in": "r²SCAN", "before_relaxation": {"source": "a calculated one, made by putting other elements into a structure from the Materials Project or the Crystallography Open Database and relaxing it with the learned potential PET-OMat", "space_group": "P-31m", "cell": {"a": 5.334, "c": 5.285}, "sites": [["Sr", "1a", 0, 0, 0], ["Ir", "2d", "1/3", "2/3", 0.5], ["O", "6k", 0.3777, 0, 0.2998]]}}, "values": {"formation_energy_eV_per_atom": -1.403, "energy_above_hull_meV_per_atom": 13, "cohesive_energy_eV_per_atom": 5.08, "band_gap_eV": 0.32, "gap_is_direct": false, "least_direct_gap_eV": 0.44, "density_g_per_cm3": 7.46, "volume_Å3_per_atom": 14.05, "magnetic_order": "antiferromagnetic", "kind_of_order_is_decided_in_this_method": false, "net_moment_μB_per_formula_unit": 0.0, "formation_energy_with_spin_orbit_eV_per_atom": -1.433, "band_gap_with_spin_orbit_eV": 0.13, "dimensions_of_bonding": 3, "is_polar": false, "nearest_neighbours_Å": {"Ir–O": 1.96, "Sr–O": 2.52}, "neighbours": {"Sr": "6 O at 2.52 Å [SrO₆ octahedron, angles 84 to 96°]", "Ir": "6 O at 1.96 Å [IrO₆ octahedron, angles 79 to 94°]", "O": "2 Ir at 1.96 Å (101° apart) and 1 Sr at 2.52 Å"}, "shortest_distances_of_other_pairs_Å": {"Ir–Ir": 3.03}, "lowest_mixture_of_other_formulas": [{"formula": "Sr4Ir6O19", "space_group": "I23", "share_of_atoms": 0.806, "formation_energy_eV_per_atom": -1.56, "structure_is_from": "Alexandria"}, {"formula": "IrO2", "space_group": "P4_2/mnm", "share_of_atoms": 0.167, "formation_energy_eV_per_atom": -0.949, "structure_is_from": "the Materials Project"}, {"formula": "O2", "space_group": "C2/m", "share_of_atoms": 0.028, "formation_energy_eV_per_atom": -0.028, "structure_is_from": "the Materials Project"}], "energy_above_that_mixture_meV_per_atom": 13}, "notes_on_the_results": {"notes": ["Through its 6 O, Sr shares corners with 12 Ir. Through its 6 O, Ir shares edges with 3 Ir, and corners with 6 Sr.", "The relaxed crystal is itself among the listed phases, one from OQMD.", "The magnetic order is undecided, since the states that were compared may fill their orbitals differently.", "In its magnetic order, a distortion strains the crystal by up to 1.7% and shifts atoms by up to 0.04 Å, which is averaged out in the structure that is given. Before that averaging, Ir has 6 O (2 at 1.93, 2 at 1.96 and 2 at 1.99 Å).", "Without a U, the gap in r²SCAN of a compound with moments on an open d shell can be several times too narrow.", "By the formula's charges, its Ir has four 5d electrons, and in an octahedron spin–orbit coupling usually leaves such an ion with no moment (J = 0). So the real crystal may well have no moments on Ir, and no order of them. In our tests K₂OsBr₆ and Ba₂YIrO₆ kept their moments even with the coupling, though both are really non-magnetic (Warzanowski et al., doi:10.1103/PhysRevB.108.125120, 2023; and Hammerath et al., arXiv:1707.06027, 2017)."]}, "run_times": {"relaxation_and_ground_state": ["The learned potential PET-MAD, first guess at the structure, which DFT may not use (9 atoms): 15 s on 4 vCPUs (AMD EPYC).", "Our DFT code, r²SCAN single point, 13 runs: from 4 s (9 atoms, 7×7×7 k-mesh, light settings) to 22 s (18 atoms, 150 k-points, spin-polarised) on 4 vCPUs, summing to 1.8 min.", "Our DFT code, r²SCAN single point, 9 runs (spin-polarised): from 5 s (18 atoms, 150 k-points, light settings) to 18 s (36 atoms, 96 k-points, light settings) on 16 vCPUs (AMD EPYC), summing to 80 s.", "Our DFT code, r²SCAN relaxation (9 atoms, 392 k-points, spin-polarised, 6 steps): 15 s on 4 vCPUs (Intel Xeon 6975P-C).", "Our DFT code, r²SCAN relaxation (18 atoms, 150 k-points, spin-polarised, 9 steps): 5 s on one H100 GPU.", "Our DFT code, r²SCAN relaxation, 3 runs (9 atoms, spin-polarised): from 11 s (672 k-points, 3 steps) to 14 s (144 k-points, 11 steps) on 16 vCPUs (AMD EPYC), summing to 37 s.", "Our DFT code, r²SCAN single point (9 atoms, 81 k-points, spin-polarised): 11 s on 4 vCPUs (AMD EPYC).", "Our DFT code, r²SCAN single point (9 atoms, 10×10×10 k-mesh, spin-polarised): 8 s on 16 vCPUs (AMD EPYC).", "Our DFT code, r²SCAN relaxation (9 atoms, 7×7×7 k-mesh, spin-polarised, 4 steps): 8 s on 16 vCPUs (AMD EPYC).", "Our DFT code, r²SCAN single point with band energies, 2 runs (18 atoms, spin-polarised): 7 s (48 k-points, bands at 16 k-points) and 25 s (150 k-points, bands at 176 k-points) on 16 vCPUs.", "Our DFT code, r²SCAN single point with band energies, 2 runs (18 atoms, 150 k-points, spin-polarised): 36 s (bands at 67 k-points) and 72 s (bands at 17 k-points) on 4 vCPUs (AMD EPYC).", "Our DFT code, r²SCAN+SOC single point with band energies (18 atoms, 48 k-points, bands at 16 k-points): 10 s on one H100 GPU.", "Our DFT code, r²SCAN+SOC single point with band energies (18 atoms, 48 k-points, with a search for the band edges over many further k-points): 5.1 min on 16 vCPUs (AMD EPYC).", "Together these used 2.4 vCPU-hours and 15 s of an H100."]}}